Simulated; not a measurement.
{"property": "binding of a point defect to a dislocation", "host": "ZnSe", "host_structure": "zinc-blende", "dislocation": "30° Shockley partial", "burgers_vector": "1/6⟨112⟩, 2.31 Å long", "line": "⟨110⟩", "glide_plane": "{111}", "core": "Zn core", "form": "glide set, unreconstructed", "defect": "In in place of Zn", "series": ["Substitutes for Zn, and its vacancy, at the 30° Shockley partial (Zn core) in ZnSe, by defect", "In in place of Zn at the dislocations of ZnSe, by dislocation"], "definition": "The defect's energy in the perfect crystal less that at its best place found at the core, each over the same cell without it, so that a positive value means attraction. The defect is defined by the atoms added and removed, and may take any shape. The main value has the Fermi level at the middle of each method's own gap, and on each side the charge that HSE06 makes stable there, among those found. The cores' own bands keep their filling.", "cell": "A periodic cell of 576 atoms, 16.0 Å long along the line, has two straight dislocations of opposite sign, joined by a ribbon of intrinsic stacking fault. Each lies 19 Å from the nearest other, and the cell was strained to cancel its mean stress, except along the line. The two cores are chemically unlike, and can carry opposite charges, which shifts each one's electrostatic potential. One dislocation takes the defect.", "method": "Plane-wave PAW DFT in our DFT code, at 0 K, with no vibrations or spin–orbit coupling. Every run has a cutoff of 330 eV (the middle of its fade, and below the program's default for many elements), with our DFT code's larger frozen core for Se, and Gaussian smearing of 0.01 eV. r²SCAN relaxed the structures, at its own lattice. The values in HSE06 and a dielectric-dependent r²SCAN hybrid (15.6% exact exchange, which is 1/ε∞ in r²SCAN) are single points on those. Each supercell's energy follows our DFT code's search for lower electronic states, magnetic ones included. The reference is a perfect supercell of 576 atoms with the same length along the line. Forces are under 0.02 eV/Å, at the k-point (¼, ¼, ¼). Charged cells have Kumagai and Oba's correction, with r²SCAN's static permittivity (a mean of 9.5), and the two cells are aligned by the potential at the atoms farthest from the cores. A charge counts only where our own test finds its carriers bound to the defect, and not spread through the cell or along a core. A carrier that only a hybrid's own relaxation would trap is missed.", "search": "At the core the learned potential PET-MAD made 56 relaxations, from unlike sites and from random leaps. At each charge of the main search another learned potential relaxed 34 starts. DFT relaxed 31 structures: the lowest of those and some sites picked for their strain or bonding, and at other charges its own lowest and some with a bond opened. The perfect crystal was searched likewise, with 6 in DFT.", "known_errors": "This kind of calculation missed its small check against measurements. In Si, r²SCAN binds neutral O 44% and neutral B 90% more strongly than measured, and neutral Au 53% more weakly, though measurements average over sites. A weaker check of sites, mostly against images of nitride alloys, passed with 9 of 10: in eight cases in GaN, AlN and diamond (four from one experiment) r²SCAN puts the solute on the observed side of the core, as its size alone would, and in GaN it picks the dislocation that gathers more Al, but not the one that gathers more Mg. Binding energies in other hosts, and the charge levels, are unchecked. In 15 repeats, a cell with 1.8 times the atoms changed r²SCAN's binding by 0.025 eV (3%) on average, and by up to 0.08 eV (20%) for a charged dopant in GaAs. In 5, a longer line changed it by 0.016 eV (1%) on average. In 29 random cases, two searches from different seeds, one twice as wide and neither with exchanges of atoms, gave main values within 0.05 eV in 25. For a vacancy and an interstitial in SiC they differed by 0.6 and 0.7 eV (19 and 66%). In 6 cases the energy at some charge differed by over 0.1 eV, so the other charges and the levels are less sure. On 67 bindings in 14 semiconductors, r²SCAN in VASP differed by 0.024 eV (2%) on average, and at most by 0.18 eV (43%), for Cu in InP. That leaves out five in which VASP ended in another spin state, and those in which it gave no value. In 58 tests of r²SCAN, PBEsol and RPBE on small cells, these settings gave forces within 0.5% of those at 600 eV with the default cores.", "doubts": ["A charged defect's binding here includes the electrostatic potential of a charged line, which depends on the distance to the other core, and in a real crystal on its screening.", "Some of these results are doubtful; see the notes after them."], "charge": {"at_the_core": -1, "in_the_perfect_crystal": 1}, "binding_energy_eV": {"r²SCAN": 0.01, "HSE06": -0.24, "dielectric-dependent r²SCAN hybrid": -0.12}, "agreement": "At least one is within 0.03 eV of zero, so the sign is unsure. They span 0.25 eV, or 203% of their mean size.", "by_charge": {"+1": {"r²SCAN at the core": "4 Se at 2.56–2.61 Å, 0.0 μB", "r²SCAN in the perfect crystal": "4 Se at 2.59 Å, 0.0 μB", "binding_eV": {"r²SCAN": -0.26, "HSE06": -0.27}}, "0": {"r²SCAN at the core": "3 Se + 1 Zn at 2.60–2.88 Å, 1.0 μB", "r²SCAN in the perfect crystal": "leaves electrons in a band"}, "−1": {"r²SCAN at the core": "1 Zn + 3 Se at 2.56–2.71 Å, 0.0 μB", "r²SCAN in the perfect crystal": "3 Se + 3 Zn at 2.75–3.06 Å, 0.0 μB, and metastable, as freeing carriers to a band gains 0.75 eV"}, "−2": {"r²SCAN at the core": "1 Zn + 3 Se at 2.60–2.78 Å, 1.0 μB, but not stable while the clean core is neutral, so the core itself may hold these carriers", "r²SCAN in the perfect crystal": "not calculated"}, "−3": {"r²SCAN at the core": "1 Zn + 3 Se at 2.60–2.81 Å, 0.0 μB, but not stable while the clean core is neutral, so the core itself may hold these carriers", "r²SCAN in the perfect crystal": "leaves electrons in a band"}}, "charge_levels": {"about": "Transitions between the charges that count, in eV above the perfect crystal's valence edge, so with no shallow, hydrogen-like ones. HSE06 has only the charges that r²SCAN makes stable in or near its gap, at the core or in the crystal. The core's are given only within the window in which the clean core stays neutral, as judged by the clean array's bands and by opening or forming a bond to trap two carriers, with like trials of one.", "r²SCAN": {"crystal's_gap": 1.88, "in_the_perfect_crystal": "none found", "window": [0.57, 1.56], "at_the_core": {"+1/−1": 0.8}, "binding_eV_with_the_Fermi_level_at_the_window's_ends": [-0.26, 1.26]}, "HSE06": {"crystal's_gap": 2.42, "in_the_perfect_crystal": "none found", "window": [0.62, 2.0], "at_the_core": {"+1/−1": 1.2}, "binding_eV_with_the_Fermi_level_at_the_window's_ends": [-0.27, 1.34]}}, "by_place": {"about": "r²SCAN's binding at each unlike place that it relaxed, with the charge +1 there and in the perfect crystal. It leaves out 2 where the defect didn't hold that charge or the other dislocation changed, which may be lower.", "columns": ["x from the core's middle (Å)", "y", "the clean site's volume (% over the crystal's)", "nearest atoms", "binding (eV)"], "rows": [[-9.8, -9.9, 0.0, "4 Se at 2.59 Å", 0.0, "between the dislocations"], [-4.6, 3.2, -1.3, "4 Se at 2.56–2.61 Å", -0.26], [1.8, -3.4, 4.1, "4 Se at 2.59–2.64 Å", -0.32], [2.4, 3.3, -2.3, "4 Se at 2.56–2.60 Å", -0.37], [3.2, -0.1, -1.0, "4 Se at 2.56–2.65 Å", -0.42], [-1.2, 3.3, -2.3, "4 Se at 2.55–2.61 Å", -0.45], [0.0, 0.1, 14.5, "3 Se at 2.51–2.52 Å", -0.94]]}, "structures_in_r²SCAN": {"about": "Of the main states. Atoms are given in Å from the guest, with z along the line, and at the core y normal to {111}. The crystal's nearest neighbours are 2.45 Å apart. A Löwdin charge depends on its basis, and suits only a comparison of the two places.", "clean_core": {"period_ang": 4.01, "in_8.01_ang_of_line": {"rings_of_3_4_5_or_7_atoms": {}, "atoms_without_their_four_usual_neighbours": {"Zn bonded to 3 Se": 2}}, "shortest_and_longest_bonds_ang": {"Zn–Se": [2.36, 2.52]}, "least_and_greatest_bond_angle_deg": [94, 125]}, "at_the_core": {"ang_from_the_core's_middle": 0.1, "side": "level with its middle", "clean_site's_Voronoi_volume_percent_over_the_crystal's": 14.5, "clean_site's_neighbours": {"Se": 3}, "electron's_potential_energy_at_the_clean_site_over_the_far_atoms'_eV": -0.92, "nearest_atoms": "1 Zn + 3 Se at 2.56–2.71 Å", "ang_off_its_site": 0.97, "host_atoms_that_moved_over_0.3_bonds": 0, "Lowdin_charge_e": -0.24, "moment_added_to_the_cell_muB": 0.0, "charge_correction_eV": 0.08, "atoms": ["In 0.00 0.00 0.00", "Zn -0.10 0.02 -2.56", "Se 2.30 -1.16 0.59", "Se -0.02 2.46 1.05", "Se -2.07 -1.02 1.43", "Zn -3.32 -0.25 -0.64", "Zn -1.17 3.23 -0.98", "Zn 3.24 -0.27 -1.51", "Se -2.26 -1.08 -2.70", "Se -0.08 2.41 -3.04", "Zn 2.30 3.16 0.78", "Zn 1.83 -3.57 0.16", "Se 1.93 -1.02 -3.51", "Se -3.41 2.23 -0.80", "Se 3.34 2.21 -1.24", "Zn 3.31 -0.16 2.59", "Se -0.56 -4.21 -0.24", "Zn -1.83 -3.46 1.70"]}, "in_the_perfect_crystal": {"nearest_atoms": "4 Se at 2.59 Å", "ang_off_its_site": 0.0, "host_atoms_that_moved_over_0.3_bonds": 0, "Lowdin_charge_e": 0.41, "moment_added_to_the_cell_muB": 0.0, "charge_correction_eV": 0.08, "atoms": ["In 0.00 0.00 0.00", "Se 1.22 -0.86 -2.11", "Se 1.22 -0.86 2.11", "Se 0.00 2.59 0.00", "Se -2.44 -0.86 0.00", "Zn -0.03 0.02 -4.08", "Zn -0.03 0.02 4.08", "Zn 3.55 0.02 -2.02", "Zn -1.20 3.32 -2.07", "Zn 3.55 0.02 2.02", "Zn -3.53 0.02 2.07", "Zn -3.53 0.02 -2.07", "Zn -2.33 -3.36 0.00", "Zn -1.20 3.32 2.07", "Zn 1.16 -3.36 2.02", "Zn 2.39 3.32 0.00", "Zn 1.17 -3.36 -2.02"]}}, "notes_on_the_results": {"doubts": ["The defect is hardly bound or is repelled, so the value is only that of the best place tried, 0 Å from the core's middle, and would tend to zero farther out."]}, "run_times": ["r²SCAN relaxation of the host alone in the dipole's cell, with a search for lower electronic states, in our DFT code (576 atoms): 45 s on one H100.", "a search of a defect's sites and shapes, with the learned potential PET-MAD, 2 runs (576 atoms): 206 to 233 s each on 16 vCPUs (AMD EPYC).", "r²SCAN relaxation of the defect in the dipole's cell, with a search for lower electronic states, in our DFT code, 31 runs (576 atoms): 45 to 598 s each on one H100.", "relaxations with a learned potential, and not DFT, 9 runs (576 atoms): 3 to 15 s each on one shared H100.", "r²SCAN relaxation of the host after the guest has left, in the dipole's cell, with a search for lower electronic states, in our DFT code, 7 runs (576 atoms): 50 to 66 s each on one H100.", "HSE06 single point of the defect in the dipole's cell, with a search for lower electronic states, in our DFT code, 3 runs (576 atoms): 101 to 102 s each on one H100.", "HSE06 single point of the host alone in the dipole's cell, with a search for lower electronic states, in our DFT code (576 atoms): 102 s on one H100.", "r²SCAN relaxation of carriers that the clean core traps, in the dipole's cell, with a search for lower electronic states, in our DFT code, 6 runs (576 atoms): 46 to 294 s each on one H100.", "HSE06 single point of carriers that the clean core traps, in the dipole's cell, with a search for lower electronic states, in our DFT code (576 atoms): 100 s on one H100.", "dielectric-dependent r²SCAN hybrid single point of the defect in the dipole's cell, with a search for lower electronic states, in our DFT code (576 atoms): 134 s on one H100.", "dielectric-dependent r²SCAN hybrid single point of the host alone in the dipole's cell, with a search for lower electronic states, in our DFT code (576 atoms): 134 s on one H100.", "r²SCAN relaxation of the host alone in the perfect supercell, with a search for lower electronic states, in our DFT code (576 atoms): 46 s on one H100.", "r²SCAN relaxation of the defect in the perfect supercell, with a search for lower electronic states, in our DFT code, 6 runs (576 atoms): 44 to 99 s each on one H100.", "HSE06 single point of the defect in the perfect supercell, with a search for lower electronic states, in our DFT code, 2 runs (576 atoms): 100 to 101 s each on one H100.", "HSE06 single point of the host alone in the perfect supercell, with a search for lower electronic states, in our DFT code (576 atoms): 96 s on one H100.", "dielectric-dependent r²SCAN hybrid single point of the defect in the perfect supercell, with a search for lower electronic states, in our DFT code (576 atoms): 134 s on one H100.", "dielectric-dependent r²SCAN hybrid single point of the host alone in the perfect supercell, with a search for lower electronic states, in our DFT code (576 atoms): 143 s on one H100."]}